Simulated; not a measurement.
{"formula": "Ba3Au3As2", "space_group": "Cmcm", "property": "plasma frequency and Fermi velocity", "method": {"name": "r²SCAN+rVV10", "program": "The DFT code and BoltzTraP2 26.3.1", "known_error": "In our tests on 28 metals, its plasma frequencies missed the measured ones by 13% in the median and were mostly too high, most of all in the magnets Fe and FeSn, at 1.7 and 2.6 times the measured."}, "notes": ["BoltzTraP2 interpolated the bands from 220 irreducible k-points. The sums over the Fermi surface are at 300 K, without spin–orbit coupling. The plasma frequency is Drude's, unscreened. All electrons are taken to have one mean free path λ, which isn't calculated. Correlations that make electrons heavier are left out."], "caution": "Some of these results are doubtful; see the notes after them.", "values": {"plasma_frequency_eV": 1.39, "rms_fermi_velocity_1e5_m_per_s": 2.86, "resistivity_times_mean_free_path_1e-16_ohm_m2": 80.9, "lowest_plasma_frequency_eV": 0.55, "highest_plasma_frequency_eV": 2.27, "resistivity_times_mean_free_path_along_best_axis_1e-16_ohm_m2": 32.5, "resistivity_times_mean_free_path_along_worst_axis_1e-16_ohm_m2": 337}, "structure": {"cell": {"a": 4.503, "b": 12.066, "c": 17.311}, "sites": [["Ba", "4c", 0, 0.1026, 0.25], ["Ba", "8f", 0, 0.3673, 0.0891], ["Au", "4c", 0, 0.8259, 0.25], ["Au", "8f", 0, 0.0823, 0.0573], ["As", "8f", 0, 0.3475, 0.6085]], "relaxed_in": "r²SCAN+rVV10", "starting_structure": "a calculated one from the Alexandria database"}, "ground_state": {"method": "r²SCAN+rVV10", "program": "dft", "energy_above_hull_meV_per_atom": 86, "magnetic_order": "none"}, "notes_on_the_results": {"notes": ["The plasma frequency is 2.27 eV along a, 0.58 along c and 0.55 along b, with a root mean square of 1.39. On their own k-mesh, these sums have 0.27 states per eV and atom at the Fermi level.", "The resistivity times λ is 32.5 × 10⁻¹⁶ Ω m² along a, 301 along b and 337 along c, with a harmonic mean of 80.9.", "Its free electrons move almost only along one direction. Such a metal often opens a gap by a Peierls distortion, which needs a larger cell or less symmetry than the relaxation allows."]}, "run_times": {"this_property": ["r²SCAN+rVV10 single point with band energies, 5 runs (16 atoms, 120 k-points): from 23 s (bands at 42 k-points) to 2.2 min (bands at 320 k-points) on 16 vCPUs, summing to 5.8 min.", "BoltzTraP2, band interpolation and Boltzmann transport, 3 runs (16 atoms, 6 bands): from 2 s (42 irreducible k-points) to 3 s (96 irreducible k-points) on 4 vCPUs (AMD EPYC), summing to 7 s.", "Together these used 93 vCPU-minutes."]}}